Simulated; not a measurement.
{"material": "amorphous SiO₂/largely crystalline HfO₂ with an oxide layer of 75% Sn and 25% La", "family": "dipole layers between amorphous silica and largely crystalline hafnia", "design": {"dopant": "Sn", "codopant": "La", "share": 25}, "added_cations_1e14_per_cm2": {"La": 1.81, "Sn": 5.44}, "method": "Learned potentials made this structure. NEP89 quenched the two films, and PET-MAD relaxed them, and then, with every mass set to 25 u, melted the middle of the stack at 5000 K, held it at 3200 K for 4.5 ps, cooled it to 1400 K in 9 ps and then to 100 K, and relaxed it. r²SCAN at 500 eV (PAW, Γ point, dipole correction) then relaxed it for up to 12 steps, towards 0.12 eV/Å. Atoms tagged 0 stayed where the potentials put them, and those tagged 2 moved as one body. The undoped stacks' and crystalline oxides' values were calculated beforehand in the DFT code, with the same PAW files. A threshold shift is the vacuum step of a blank, which is the same stack with a layer of HfO₂, less this stack's.", "check_against_measurements": "This method missed its check: for six elements, differences between mean shifts were 0.32 V off, where 0.25 was allowed and predicting no change gives 0.44. That supports a large change's direction, and not its size. The other quantities are unchecked. No measured shift was compared for Sn.", "limits": "There is no silicon channel, gate metal or fixed charge, and the layer was put at the interface by hand. The potentials have no explicit long-range electrostatics. PET-MAD's energies favour large dipoles more than r²SCAN's do, so it probably exaggerates differences between layers. The slab's free faces can set its gap. The melt's height is fixed by an assumed volume for each oxide, which the added thickness mostly repeats.", "note": "This is one small glass. Its step scatters from glass to glass by 0.6 to 1.2 V, depending on the layer, so only the mean of many is a prediction. A state's shares are as the DFT code divides it among the atoms, and another division would give other shares.", "zero_of_the_shifts": "The blank only adds HfO₂ to HfO₂, which should shift nothing, yet its vacuum step lies 0.26 ± 0.05 V from that of the stack with no layer, for an unknown cause. So the zero of these shifts is unsure by about that much, and those from the blank were mostly more negative than the measured ones. This layer's mean shift is negative from the blank and positive from the stack with no layer, so the calculation doesn't show which way it moves a threshold.", "threshold_shift_of_all_cells_V": {"mean": -0.218, "standard_error": 0.074, "cells": 124, "mean_from_the_stack_with_no_layer": 0.048}, "r2SCAN": {"vacuum_step_hafnia_less_silica_eV": -2.358, "slab_gap_eV": 2.632, "highest_filled_state_shares": {"O": 0.97, "Si": 0.03, "Hf": 0.0, "Sn": 0.01, "La": 0.0}, "lowest_empty_state_shares": {"O": 0.56, "Si": 0.0, "Hf": 0.1, "Sn": 0.32, "La": 0.01}, "threshold_shift_V": 0.355, "largest_force_left_eV_per_angstrom": 0.114, "dopants": {"La": {"effective_coordination_number": 5.89, "oxygen_bond_angstrom": 2.465, "share_of_its_oxygens_on_Si": 0.67, "share_of_its_oxygens_on_Hf": 0.42}, "Sn": {"effective_coordination_number": 5.49, "oxygen_bond_angstrom": 2.056, "share_of_its_oxygens_on_Si": 0.53, "share_of_its_oxygens_on_Hf": 0.56}}, "Si_O_Si_bridges": 39, "oxygens_on_one_Si": 19, "O_O_bonds": 0}, "structure_from_the_learned_potentials": {"cell_angstrom": [10.5, 10.5, 30.0], "elements": "O O Si O Si Si Si O O O O Si O O O O O O O Si O Si O Si O Si Si O O Si O Si O O O O O Si O O Si O Si Si O O Si O O O O Si Si O O O Si O Si O O O O O O O O Si O Si Si O Hf O O Hf O Hf O O Hf O Hf O O O O O Hf Hf O O Hf O O O O Hf O O Hf O O O O O O O Hf Hf O O O O Hf O Hf O Hf Hf O O Hf Hf Hf O O Hf O O Hf O Hf O O O O Hf O Hf O O O O O O O O Sn La Sn O O O O O Sn La Sn O O Sn O O O O Sn", "tags": "01110001101101101001010101101101101111000100010111111011000110001001110122111111122221211221121121211211112212212122222112221121222221112211212111111111111111111111111", "positions_angstrom": [[1.367, 3.552, 9.179], [1.48, 4.948, 11.377], [6.867, 4.904, 9.702], [10.408, 7.184, 15.535], [2.68, 0.043, 7.384], [1.785, 3.06, 7.682], [7.221, 2.867, 6.068], [4.204, 8.75, 13.557], [8.566, 1.228, 10.504], [1.906, 1.447, 7.616], [8.918, 9.251, 11.11], [3.745, 7.658, 12.403], [5.672, 4.278, 8.771], [3.508, 10.165, 15.532], [4.658, 6.365, 12.557], [3.459, 10.0, 8.73], [1.45, 4.923, 15.009], [0.466, 3.497, 6.757], [2.461, 7.602, 8.709], [0.044, 5.673, 14.842], [6.526, 1.433, 5.666], [3.699, 0.985, 14.534], [8.234, 2.994, 7.42], [7.78, 10.301, 10.586], [9.153, 5.465, 6.69], [6.295, 6.392, 12.381], [9.315, 0.862, 14.371], [6.089, 9.77, 6.9], [6.512, 10.423, 11.551], [4.413, 8.752, 15.384], [8.081, 5.749, 9.008], [10.478, 8.969, 10.955], [9.884, 3.467, 10.971], [5.876, 3.805, 6.28], [1.605, 2.159, 11.399], [8.314, 10.219, 13.903], [6.375, 5.949, 10.81], [0.964, 3.529, 10.736], [10.291, 7.312, 8.003], [7.688, 7.738, 7.478], [4.943, 3.433, 7.591], [2.438, 0.691, 13.457], [8.811, 6.591, 7.811], [9.366, 3.856, 6.537], [3.839, 0.305, 6.236], [3.754, 8.329, 10.899], [5.399, 0.698, 6.632], [7.041, 5.322, 13.315], [0.252, 7.387, 11.16], [6.792, 7.893, 12.659], [2.201, 7.206, 12.77], [0.985, 6.308, 12.11], [8.464, 2.702, 11.169], [5.242, 8.067, 8.69], [7.397, 3.563, 10.374], [6.119, 6.433, 16.074], [3.756, 8.474, 9.262], [8.5, 3.417, 5.148], [6.584, 8.789, 8.068], [6.646, 3.826, 15.849], [10.399, 5.972, 13.25], [1.533, 9.385, 7.087], [3.312, 3.668, 7.381], [7.314, 9.8, 9.116], [4.708, 8.534, 17.158], [0.505, 9.265, 9.48], [5.182, 1.82, 7.823], [1.2, 0.994, 12.442], [10.352, 1.438, 13.207], [5.51, 4.959, 15.989], [1.046, 8.33, 8.266], [0.869, 9.936, 11.963], [8.37, 9.483, 23.318], [4.872, 0.418, 24.845], [9.705, 3.664, 18.935], [1.352, 10.255, 19.416], [1.48, 6.58, 20.886], [6.75, 7.836, 17.296], [8.311, 9.138, 21.05], [6.364, 8.976, 19.128], [10.036, 2.567, 20.65], [10.117, 5.351, 23.036], [1.365, 4.232, 23.322], [3.12, 0.095, 23.033], [3.118, 5.342, 23.027], [8.402, 1.364, 20.806], [10.12, 0.1, 23.025], [4.986, 3.902, 21.21], [10.077, 7.575, 17.58], [6.62, 6.818, 24.418], [1.368, 0.417, 24.846], [4.325, 4.809, 14.892], [3.07, 2.405, 20.744], [1.365, 2.859, 24.796], [10.284, 8.775, 19.297], [3.196, 3.864, 19.446], [4.864, 2.86, 24.8], [8.258, 5.227, 19.308], [3.117, 2.816, 22.84], [3.135, 7.648, 15.542], [4.91, 5.027, 19.483], [8.367, 5.67, 24.852], [1.4, 9.182, 21.186], [1.196, 3.918, 21.037], [6.402, 6.466, 18.996], [1.263, 1.365, 20.737], [10.118, 8.073, 22.839], [6.618, 8.072, 22.835], [6.545, 7.73, 20.755], [10.119, 6.821, 24.424], [4.869, 5.669, 24.841], [4.572, 4.654, 17.359], [10.12, 2.824, 22.838], [8.39, 3.933, 21.167], [3.12, 6.815, 24.415], [3.119, 8.068, 22.831], [10.12, 1.567, 24.42], [6.62, 0.099, 23.028], [6.62, 1.565, 24.423], [1.512, 5.082, 19.21], [6.658, 3.881, 19.2], [8.37, 0.417, 24.846], [1.369, 9.482, 23.317], [3.119, 1.565, 24.424], [10.161, 7.562, 20.852], [1.317, 9.113, 17.291], [8.368, 8.112, 24.791], [3.175, 7.66, 20.831], [4.868, 8.11, 24.789], [8.371, 2.859, 24.793], [4.868, 4.227, 23.321], [6.62, 5.346, 23.03], [8.369, 4.234, 23.323], [3.148, 2.214, 15.416], [8.427, 9.086, 17.572], [4.856, 9.158, 21.193], [1.371, 8.111, 24.79], [4.87, 9.481, 23.317], [4.88, 1.415, 20.936], [6.661, 2.512, 20.708], [1.371, 5.67, 24.847], [8.404, 6.462, 17.559], [6.614, 2.82, 22.842], [8.634, 2.109, 15.178], [8.017, 2.63, 12.712], [3.135, 0.923, 19.134], [10.403, 0.341, 15.498], [5.165, 0.882, 13.907], [4.874, 10.409, 19.52], [10.184, 2.488, 16.903], [8.315, 10.297, 19.315], [6.055, 8.983, 15.28], [6.605, 0.988, 19.08], [10.145, 6.157, 19.309], [9.39, 4.627, 15.309], [3.313, 6.373, 19.069], [2.869, 7.763, 17.559], [1.294, 9.102, 14.793], [7.823, 3.803, 14.279], [10.076, 0.883, 18.83], [3.118, 8.952, 19.253], [6.42, 9.741, 13.397], [1.55, 3.753, 17.502], [4.884, 6.551, 21.037], [1.34, 6.458, 17.618], [8.263, 6.598, 20.851], [2.905, 4.076, 16.04]]}, "structure_after_r2SCAN": {"cell_angstrom": [10.5, 10.5, 30.0], "elements": "O O Si O Si Si Si O O O O Si O O O O O O O Si O Si O Si O Si Si O O Si O Si O O O O O Si O O Si O Si Si O O Si O O O O Si Si O O O Si O Si O O O O O O O O Si O Si Si O Hf O O Hf O Hf O O Hf O Hf O O O O O Hf Hf O O Hf O O O O Hf O O Hf O O O O O O O Hf Hf O O O O Hf O Hf O Hf Hf O O Hf Hf Hf O O Hf O O Hf O Hf O O O O Hf O Hf O O O O O O O O Sn La Sn O O O O O Sn La Sn O O Sn O O O O Sn", "tags": "01110001101101101001010101101101101111000100010111111011000110001001110122111111122221211221121121211211112212212122222112221121222221112211212111111111111111111111111", "positions_angstrom": [[1.367, 3.552, 9.179], [1.475, 4.819, 11.411], [6.893, 4.858, 9.691], [10.289, 6.99, 15.495], [2.68, 0.043, 7.384], [1.785, 3.06, 7.682], [7.221, 2.867, 6.068], [4.145, 8.582, 13.562], [8.546, 1.118, 10.567], [1.906, 1.447, 7.616], [8.868, 9.105, 11.084], [3.696, 7.543, 12.358], [5.672, 4.278, 8.771], [3.383, 9.941, 15.518], [4.591, 6.236, 12.495], [3.459, 10.0, 8.73], [1.43, 4.856, 14.882], [0.466, 3.497, 6.757], [2.461, 7.602, 8.709], [-0.023, 5.518, 14.742], [6.526, 1.433, 5.666], [3.595, 0.771, 14.537], [8.234, 2.994, 7.42], [7.744, 10.202, 10.618], [9.153, 5.465, 6.69], [6.238, 6.248, 12.409], [9.236, 0.694, 14.298], [6.089, 9.77, 6.9], [6.455, 10.263, 11.562], [4.305, 8.541, 15.388], [8.081, 5.749, 9.008], [10.43, 8.854, 10.91], [9.879, 3.36, 10.98], [5.876, 3.805, 6.28], [1.562, 2.018, 11.372], [8.214, 10.08, 13.834], [6.416, 5.853, 10.848], [0.955, 3.419, 10.729], [10.291, 7.312, 8.003], [7.688, 7.738, 7.478], [4.943, 3.433, 7.591], [2.371, 0.51, 13.426], [8.811, 6.591, 7.811], [9.366, 3.856, 6.537], [3.839, 0.305, 6.236], [3.745, 8.288, 10.899], [5.399, 0.698, 6.632], [6.916, 5.166, 13.381], [0.237, 7.267, 11.055], [6.74, 7.733, 12.75], [2.143, 7.112, 12.716], [0.94, 6.204, 12.047], [8.445, 2.617, 11.158], [5.242, 8.067, 8.69], [7.425, 3.49, 10.314], [5.87, 6.189, 16.025], [3.756, 8.474, 9.262], [8.5, 3.417, 5.148], [6.584, 8.789, 8.068], [6.589, 3.625, 15.857], [10.322, 5.914, 13.173], [1.533, 9.385, 7.087], [3.312, 3.668, 7.381], [7.314, 9.8, 9.116], [4.54, 8.313, 17.181], [0.505, 9.265, 9.48], [5.182, 1.82, 7.823], [1.14, 0.849, 12.414], [10.295, 1.31, 13.182], [5.365, 4.674, 15.918], [1.046, 8.33, 8.266], [0.788, 9.782, 11.982], [8.168, 9.006, 23.269], [4.67, -0.059, 24.796], [9.544, 3.28, 18.89], [1.171, 9.85, 19.396], [1.292, 6.15, 20.813], [6.574, 7.55, 17.239], [8.128, 8.701, 21.019], [6.224, 8.587, 19.121], [9.852, 2.158, 20.601], [9.916, 4.874, 22.987], [1.164, 3.754, 23.273], [2.918, -0.382, 22.984], [2.917, 4.865, 22.978], [8.211, 0.936, 20.765], [9.918, -0.377, 22.976], [4.766, 3.453, 21.141], [9.892, 7.258, 17.516], [6.418, 6.341, 24.369], [1.166, -0.06, 24.797], [4.242, 4.45, 14.777], [2.892, 2.007, 20.681], [1.164, 2.382, 24.747], [10.074, 8.4, 19.27], [2.988, 3.476, 19.374], [4.663, 2.383, 24.751], [8.066, 4.846, 19.213], [2.916, 2.339, 22.791], [3.043, 7.411, 15.502], [4.715, 4.624, 19.404], [8.165, 5.193, 24.803], [1.2, 8.731, 21.148], [1.005, 3.493, 20.989], [6.206, 6.073, 18.933], [1.088, 0.955, 20.708], [9.917, 7.596, 22.79], [6.417, 7.595, 22.786], [6.356, 7.29, 20.706], [9.918, 6.344, 24.375], [4.667, 5.192, 24.792], [4.394, 4.341, 17.263], [9.918, 2.347, 22.789], [8.193, 3.489, 21.12], [2.918, 6.338, 24.366], [2.917, 7.591, 22.782], [9.919, 1.09, 24.371], [6.419, -0.378, 22.979], [6.418, 1.088, 24.374], [1.318, 4.714, 19.124], [6.465, 3.487, 19.16], [8.169, -0.06, 24.797], [1.167, 9.005, 23.268], [2.918, 1.088, 24.375], [9.97, 7.138, 20.794], [1.164, 8.834, 17.29], [8.167, 7.635, 24.742], [2.988, 7.226, 20.781], [4.667, 7.633, 24.74], [8.169, 2.382, 24.744], [4.667, 3.75, 23.272], [6.418, 4.87, 22.981], [8.168, 3.757, 23.274], [2.994, 1.959, 15.443], [8.262, 8.785, 17.522], [4.667, 8.718, 21.142], [1.17, 7.634, 24.741], [4.669, 9.004, 23.268], [4.69, 0.974, 20.898], [6.464, 2.095, 20.652], [1.17, 5.192, 24.798], [8.212, 6.152, 17.498], [6.412, 2.343, 22.793], [8.574, 1.917, 15.155], [7.964, 2.541, 12.692], [2.955, 0.528, 19.098], [10.305, 0.098, 15.41], [5.083, 0.69, 13.958], [4.686, 9.988, 19.469], [10.112, 2.076, 16.901], [8.134, 9.908, 19.295], [5.946, 8.777, 15.326], [6.41, 0.586, 19.051], [9.948, 5.768, 19.23], [9.364, 4.447, 15.206], [3.139, 5.998, 18.984], [2.706, 7.457, 17.504], [1.203, 8.882, 14.722], [7.763, 3.649, 14.284], [9.906, 0.508, 18.828], [2.93, 8.56, 19.246], [6.315, 9.573, 13.408], [1.381, 3.512, 17.365], [4.69, 6.108, 20.983], [1.162, 6.175, 17.594], [8.07, 6.162, 20.784], [2.755, 3.847, 15.922]]}, "run_times": ["melt and quench of 2 cells with the learned potential PET-MAD, 64 runs (167 atoms): 2,199 to 6,487 s each on 4 vCPUs (AMD EPYC, Intel Xeon).", "r²SCAN relaxation, 127 runs (167 atoms): 126 to 1,233 s each on 16 vCPUs (AMD EPYC, Intel Xeon).", "HSE06 single point, 4 runs (167 atoms): 661 to 1,401 s each on 16 vCPUs (AMD EPYC, Intel Xeon)."]}